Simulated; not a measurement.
{"material": "amorphous SiO₂/largely crystalline HfO₂ with an oxide layer of Sm", "family": "dipole layers between amorphous silica and largely crystalline hafnia", "design": {"dopant": "Sm", "codopant": null, "share": 50}, "added_cations_1e14_per_cm2": {"Sm": 7.26}, "method": "Learned potentials made this structure. NEP89 quenched the two films, and PET-MAD relaxed them, and then, with every mass set to 25 u, melted the middle of the stack at 5000 K, held it at 3200 K for 4.5 ps, cooled it to 1400 K in 9 ps and then to 100 K, and relaxed it. r²SCAN in our DFT code at 500 eV (PAW, Γ point, dipole correction) then relaxed it for up to 12 steps, towards 0.12 eV/Å. Atoms tagged 0 stayed where the potentials put them, and those tagged 2 moved as one body. The undoped stacks' and crystalline oxides' values were calculated beforehand in our DFT code, with the same PAW files. A threshold shift is the vacuum step of a blank, which is the same stack with a layer of HfO₂, less this stack's. The learned potential is poor for open 4f shells, so it melted Y in place of Sm, and only the DFT relaxation tells the two apart. There Sm is trivalent, with its 4f electrons held in the core, so their levels are left out of the gap.", "check_against_measurements": "This method missed its check: for six elements, differences between mean shifts were 0.32 V off, where 0.25 was allowed and predicting no change gives 0.44. That supports a large change's direction, and not its size. The other quantities are unchecked. No measured shift was compared for Sm.", "limits": "There is no silicon channel, gate metal or fixed charge, and the layer was put at the interface by hand. The potentials have no explicit long-range electrostatics. PET-MAD's energies favour large dipoles more than r²SCAN's do, so it probably exaggerates differences between layers. The slab's free faces can set its gap. The melt's height is fixed by an assumed volume for each oxide, which the added thickness mostly repeats.", "note": "This is one small glass. Its step scatters from glass to glass by 0.6 to 1.2 V, depending on the layer, so only the mean of many is a prediction. A state's shares are as our DFT code divides it among the atoms, and another division would give other shares.", "caution": "Some of these results are doubtful; see the notes after them.", "zero_of_the_shifts": "The blank only adds HfO₂ to HfO₂, which should shift nothing, yet its vacuum step lies 0.26 ± 0.05 V from that of the stack with no layer, for an unknown cause. So the zero of these shifts is unsure by about that much, and those from the blank were mostly more negative than the measured ones.", "threshold_shift_of_all_cells_V": {"mean": -0.612, "standard_error": 0.08, "cells": 127, "mean_from_the_stack_with_no_layer": -0.344}, "r2SCAN": {"vacuum_step_hafnia_less_silica_eV": -0.354, "slab_gap_eV": 4.225, "highest_filled_state_shares": {"O": 0.95, "Si": 0.0, "Hf": 0.04, "Sm": 0.0}, "lowest_empty_state_shares": {"O": 0.63, "Si": 0.12, "Hf": 0.09, "Sm": 0.16}, "threshold_shift_V": -1.264, "largest_force_left_eV_per_angstrom": 0.062, "dopants": {"Sm": {"effective_coordination_number": 5.28, "oxygen_bond_angstrom": 2.327, "share_of_its_oxygens_on_Si": 0.41, "share_of_its_oxygens_on_Hf": 0.56}}, "Si_O_Si_bridges": 43, "oxygens_on_one_Si": 10, "O_O_bonds": 0}, "structure_from_the_learned_potentials": {"cell_angstrom": [10.5, 10.5, 30.0], "elements": "O O O O O O Si Si O Si Si O Si Si O O O Si O O O O O Si O Si O O O O O O Si O O Si Si Si O Si O O O O Si O O O Si O O Si Si Si O Si O O O Si O Si O O O Si O O O Si O O O Hf O Hf O O Hf O O O O O Hf Hf O O O O O O Hf O Hf O O O O Hf O O O O O O Hf Hf Hf Hf O O Hf O O O Hf Hf O O O Hf O O O Hf Hf Hf O Hf O O O Hf Hf O O Hf O O O O O Hf O Sm O Sm O Sm O O Sm O O O O Sm Sm O O Sm Sm O", "tags": "01001011010111000000111110000110010111011001010100001110001000111111111121122112221212221211211211112221111212112222212221212222212112111211211111111111111111111111", "positions_angstrom": [[6.141, 8.973, 7.677], [1.767, 3.366, 13.756], [9.391, 1.949, 9.437], [10.166, 5.298, 6.631], [1.102, 7.906, 10.373], [6.963, 2.756, 8.789], [8.345, 3.197, 9.543], [3.373, 7.77, 14.184], [1.742, 6.793, 5.859], [4.354, 8.841, 10.863], [8.683, 5.002, 7.237], [8.673, 0.424, 11.605], [6.533, 3.972, 11.595], [5.874, 2.654, 13.925], [5.403, 3.307, 6.832], [3.148, 7.397, 8.036], [1.824, 9.548, 8.36], [3.17, 6.574, 6.631], [3.683, 3.306, 8.809], [4.172, 9.455, 9.426], [5.713, 9.312, 11.573], [6.865, 1.605, 13.231], [9.079, 7.612, 14.765], [3.846, 3.336, 10.45], [4.485, 7.272, 10.598], [0.199, 6.823, 6.381], [8.494, 9.266, 6.953], [4.538, 7.1, 5.903], [6.724, 8.22, 5.382], [5.358, 2.994, 10.968], [2.489, 0.835, 13.511], [7.877, 6.436, 7.016], [0.592, 8.653, 8.947], [2.789, 2.515, 11.376], [10.077, 9.801, 9.43], [8.998, 0.407, 9.989], [1.597, 8.397, 11.877], [6.249, 8.587, 12.929], [7.638, 0.006, 9.191], [8.145, 6.585, 13.88], [6.362, 4.053, 13.211], [3.407, 5.007, 6.883], [8.854, 4.558, 8.81], [2.237, 7.181, 13.024], [5.357, 8.448, 6.32], [8.919, 5.397, 18.899], [4.016, 9.436, 6.662], [2.742, 1.121, 16.122], [8.147, 7.855, 6.171], [7.968, 3.675, 6.552], [6.979, 1.038, 6.844], [7.304, 10.127, 7.665], [3.208, 0.2, 14.849], [4.942, 5.812, 10.238], [7.253, 9.64, 13.59], [4.506, 4.257, 7.798], [0.11, 7.644, 7.783], [5.345, 5.358, 8.712], [7.189, 7.286, 12.762], [3.329, 9.028, 8.11], [9.567, 7.525, 5.403], [6.842, 2.643, 7.18], [7.984, 3.459, 11.101], [9.132, 0.662, 14.351], [3.016, 9.189, 11.71], [8.052, 0.489, 13.154], [3.67, 4.926, 10.776], [1.625, 10.382, 19.03], [6.286, 5.461, 11.044], [2.797, 2.352, 13.014], [0.458, 9.051, 12.736], [4.787, 0.173, 14.993], [10.363, 3.625, 24.616], [3.385, 9.271, 19.442], [10.376, 7.871, 20.179], [10.361, 10.315, 23.091], [5.111, 9.197, 22.804], [6.951, 5.35, 20.875], [5.239, 6.828, 20.483], [5.111, 6.475, 22.605], [5.112, 3.945, 22.795], [6.859, 3.626, 24.614], [3.38, 2.558, 20.635], [8.611, 9.2, 22.798], [5.118, 1.512, 20.489], [6.861, 5.064, 23.085], [10.364, 6.431, 24.556], [10.359, 1.182, 24.568], [5.167, 2.85, 18.717], [1.61, 9.195, 22.799], [10.411, 5.375, 20.974], [3.17, 5.247, 20.906], [1.61, 7.723, 24.188], [3.343, 0.06, 21.01], [3.366, 4.043, 19.21], [8.612, 3.95, 22.802], [5.967, 2.879, 15.531], [0.796, 5.223, 15.666], [6.901, 0.177, 17.295], [6.904, 9.415, 18.975], [5.119, 1.224, 22.607], [8.611, 6.478, 22.602], [3.358, 8.871, 24.618], [3.543, 6.65, 15.329], [3.413, 7.81, 20.831], [10.363, 2.603, 20.548], [6.827, 4.104, 19.233], [1.611, 2.476, 24.193], [8.724, 6.727, 20.446], [5.11, 7.724, 24.191], [0.156, 7.739, 16.912], [6.806, 2.595, 20.748], [10.363, 5.062, 23.085], [3.362, 6.429, 24.56], [1.616, 6.472, 22.602], [10.359, 8.872, 24.615], [3.361, 10.309, 23.09], [0.016, 9.122, 18.426], [6.86, 6.432, 24.559], [6.862, 8.873, 24.617], [8.612, 1.23, 22.607], [1.556, 1.349, 20.456], [1.613, 3.943, 22.798], [2.034, 7.905, 18.695], [3.362, 3.623, 24.615], [3.362, 5.061, 23.085], [8.61, 7.728, 24.187], [5.113, 2.478, 24.189], [3.364, 1.181, 24.559], [8.643, 1.372, 20.507], [1.607, 1.223, 22.61], [7.017, 7.872, 20.555], [5.018, 5.379, 19.132], [6.861, 10.316, 23.092], [10.348, 3.862, 19.013], [6.843, 0.052, 20.746], [5.137, 8.232, 18.889], [8.612, 2.477, 24.194], [6.946, 4.943, 17.391], [8.418, 2.726, 18.86], [6.866, 1.183, 24.567], [3.35, 4.374, 17.039], [1.724, 2.757, 18.741], [1.606, 6.639, 20.475], [8.331, 8.057, 18.313], [5.41, 5.051, 16.007], [9.182, 5.523, 13.245], [5.068, 1.24, 16.909], [7.17, 6.07, 15.097], [8.809, 1.302, 16.997], [10.354, 10.365, 16.782], [10.377, 0.184, 21.054], [0.747, 5.333, 13.608], [2.599, 9.112, 14.84], [8.887, 0.028, 18.973], [4.853, 8.108, 13.649], [4.288, 2.651, 13.581], [1.67, 3.092, 16.274], [1.996, 6.467, 16.981], [1.503, 5.303, 18.855], [10.188, 3.118, 17.098], [10.383, 9.321, 14.839], [8.661, 6.461, 16.841], [4.794, 0.23, 18.895]]}, "structure_after_r2SCAN": {"cell_angstrom": [10.5, 10.5, 30.0], "elements": "O O O O O O Si Si O Si Si O Si Si O O O Si O O O O O Si O Si O O O O O O Si O O Si Si Si O Si O O O O Si O O O Si O O Si Si Si O Si O O O Si O Si O O O Si O O O Si O O O Hf O Hf O O Hf O O O O O Hf Hf O O O O O O Hf O Hf O O O O Hf O O O O O O Hf Hf Hf Hf O O Hf O O O Hf Hf O O O Hf O O O Hf Hf Hf O Hf O O O Hf Hf O O Hf O O O O O Hf O Sm O Sm O Sm O O Sm O O O O Sm Sm O O Sm Sm O", "tags": "01001011010111000000111110000110010111011001010100001110001000111111111121122112221212221211211211112221111212112222212221212222212112111211211111111111111111111111", "positions_angstrom": [[6.141, 8.973, 7.677], [1.698, 3.283, 13.614], [9.391, 1.949, 9.437], [10.166, 5.298, 6.631], [1.174, 7.874, 10.302], [6.963, 2.756, 8.789], [8.343, 3.188, 9.538], [3.506, 7.602, 13.941], [1.742, 6.793, 5.859], [4.459, 8.828, 10.836], [8.683, 5.002, 7.237], [8.743, 0.379, 11.567], [6.522, 3.888, 11.609], [5.807, 2.406, 13.8], [5.403, 3.307, 6.832], [3.148, 7.397, 8.036], [1.824, 9.548, 8.36], [3.17, 6.574, 6.631], [3.683, 3.306, 8.809], [4.172, 9.455, 9.426], [5.848, 9.306, 11.486], [6.797, 1.446, 12.978], [9.494, 7.229, 14.32], [3.844, 3.301, 10.436], [4.561, 7.258, 10.566], [0.199, 6.823, 6.381], [8.494, 9.266, 6.953], [4.538, 7.1, 5.903], [6.724, 8.22, 5.382], [5.347, 2.933, 10.944], [2.405, 0.745, 13.414], [7.877, 6.436, 7.016], [0.592, 8.653, 8.947], [2.773, 2.427, 11.281], [10.077, 9.801, 9.43], [9.011, 0.406, 9.966], [1.704, 8.38, 11.784], [6.395, 8.518, 12.807], [7.638, 0.006, 9.191], [8.224, 6.422, 13.642], [6.304, 3.891, 13.217], [3.407, 5.007, 6.883], [8.854, 4.558, 8.81], [2.316, 7.113, 12.812], [5.357, 8.448, 6.32], [9.007, 5.182, 18.76], [4.016, 9.436, 6.662], [2.883, 0.798, 15.988], [8.147, 7.855, 6.171], [7.968, 3.675, 6.552], [6.979, 1.038, 6.844], [7.304, 10.127, 7.665], [3.288, 0.031, 14.613], [4.962, 5.774, 10.254], [7.416, 9.521, 13.549], [4.506, 4.257, 7.798], [0.11, 7.644, 7.783], [5.345, 5.358, 8.712], [7.358, 7.253, 12.542], [3.329, 9.028, 8.11], [9.567, 7.525, 5.403], [6.842, 2.643, 7.18], [7.964, 3.389, 11.088], [9.121, 0.726, 14.266], [3.129, 9.177, 11.691], [8.072, 0.445, 13.071], [3.685, 4.893, 10.788], [1.873, 10.271, 18.77], [6.28, 5.384, 11.078], [2.729, 2.262, 12.914], [0.571, 9.099, 12.581], [4.872, 0.11, 14.544], [10.575, 3.502, 24.348], [3.594, 9.107, 19.245], [10.562, 7.735, 19.933], [10.573, 10.192, 22.823], [5.323, 9.074, 22.536], [7.081, 5.226, 20.602], [5.379, 6.611, 20.188], [5.323, 6.352, 22.336], [5.324, 3.822, 22.526], [7.071, 3.503, 24.346], [3.592, 2.451, 20.385], [8.823, 9.078, 22.53], [5.334, 1.379, 20.263], [7.073, 4.941, 22.817], [10.576, 6.308, 24.288], [10.571, 1.059, 24.3], [5.358, 2.664, 18.474], [1.822, 9.072, 22.531], [10.63, 5.233, 20.695], [3.507, 5.174, 20.58], [1.822, 7.6, 23.92], [3.536, -0.046, 20.758], [3.586, 3.895, 18.937], [8.824, 3.827, 22.534], [6.076, 2.583, 15.378], [0.701, 5.235, 15.538], [7.051, -0.142, 17.008], [7.085, 9.204, 18.761], [5.331, 1.101, 22.339], [8.823, 6.355, 22.334], [3.57, 8.748, 24.35], [3.673, 6.426, 15.009], [3.602, 7.694, 20.636], [10.577, 2.444, 20.394], [7.068, 3.93, 18.986], [1.823, 2.353, 23.925], [8.845, 6.651, 20.16], [5.322, 7.602, 23.923], [0.302, 7.816, 16.679], [6.999, 2.478, 20.51], [10.575, 4.939, 22.817], [3.574, 6.306, 24.292], [1.828, 6.35, 22.334], [10.571, 8.75, 24.347], [3.573, 10.187, 22.822], [0.208, 9.124, 18.261], [7.072, 6.309, 24.291], [7.074, 8.751, 24.349], [8.824, 1.107, 22.339], [1.781, 1.229, 20.212], [1.825, 3.82, 22.53], [2.212, 7.783, 18.505], [3.574, 3.5, 24.347], [3.574, 4.938, 22.817], [8.822, 7.605, 23.919], [5.325, 2.355, 23.921], [3.576, 1.058, 24.291], [8.847, 1.185, 20.269], [1.819, 1.1, 22.342], [7.119, 7.744, 20.374], [5.278, 5.226, 18.664], [7.073, 10.193, 22.824], [10.546, 3.764, 18.924], [7.062, -0.078, 20.529], [5.279, 8.014, 18.618], [8.824, 2.354, 23.926], [7.337, 4.419, 17.025], [8.656, 2.538, 18.713], [7.078, 1.06, 24.299], [3.459, 4.176, 16.788], [1.89, 2.616, 18.535], [1.783, 6.536, 20.225], [8.471, 7.753, 18.189], [5.59, 4.845, 15.855], [8.986, 5.156, 13.002], [5.165, 0.974, 16.716], [7.287, 6.148, 14.954], [8.839, 1.31, 16.706], [10.54, 10.456, 16.631], [10.6, -0.002, 20.737], [0.619, 5.323, 13.41], [2.764, 8.927, 14.647], [8.998, -0.187, 18.74], [4.999, 7.955, 13.449], [4.211, 2.565, 13.517], [1.741, 2.859, 16.095], [2.171, 6.39, 16.734], [1.703, 5.17, 18.637], [10.282, 3.208, 16.95], [10.444, 9.241, 14.714], [9.015, 6.075, 16.573], [5.079, 0.002, 18.755]]}, "notes_on_the_results": {"known_limit": "Where our DFT code holds a lanthanide's 4f shell in the core, it uses pslibrary's PAW files with an added f projector. That projector was set by agreement with VASP, so a repeat in VASP isn't wholly independent. "}, "run_times": ["melt and quench of 2 cells with the learned potential PET-MAD, 64 runs (164 atoms): 2,172 to 5,386 s each on 4 vCPUs (AMD EPYC, Intel Xeon).", "r²SCAN relaxation in our DFT code, 128 runs (164 atoms): 154 to 1,190 s each on 16 vCPUs (AMD EPYC, Intel Xeon).", "HSE06 single point in our DFT code, 4 runs (164 atoms): 457 to 624 s each on 16 vCPUs (AMD EPYC)."]}